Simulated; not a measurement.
{"material": "amorphous Fe₆₉Zr₁₃Ni₁₁B₇", "nominal_atomic_percent": {"B": 7.0, "Fe": 69.0, "Ni": 11.0, "Zr": 13.0}, "how_its_cells_were_made": "The learned potential PET-OMat-S 1.0 cooled 4 melts of about 100 atoms (starting temperature 3000 to 3300 K) at 84 to 90 K/ps, with its pressure corrected to DFT's, to 45% of their starting temperature, and then to 300 K in a few ps. VASP, in r²SCAN at one k-point, with collinear spin from a ferromagnetic start, then relaxed each glass's atoms and volume at 0 K. So fast a quench leaves more disorder than a real glass has, and the composition may really crystallise or unmix.", "cell": "Number 4 of 4. One cell's values scatter about the glass's.", "atoms_in_the_cell": {"B": 8, "Fe": 70, "Ni": 11, "Zr": 13}, "structure": {"method": "A learned potential's quench, relaxed in r²SCAN by VASP.", "cubic_cell_side_angstrom": 10.895, "positions_angstrom": {"B": [[10.53, 3.34, 3.36], [3.15, 9.83, 2.31], [7.81, 9.29, 4.59], [7.5, 10.89, 1.69], [9.2, 5.59, 5.91], [7.66, 6.09, 6.38], [3.47, 1.65, 9.95], [1.65, 6.06, 7.33]], "Fe": [[4.56, 1.51, 0.82], [0.26, 0.54, 5.21], [1.75, 8.81, 1.24], [7.68, 9.39, 8.46], [0.62, 0.46, 0.89], [0.45, 7.01, 0.12], [3.3, 3.29, 3.12], [8.94, 7.29, 1.07], [5.84, 0.06, 8.06], [5.7, 6.24, 5.38], [10.41, 5.16, 4.28], [5.37, 9.29, 10.37], [5.07, 1.69, 3.5], [5.36, 0.9, 5.76], [6.57, 7.82, 1.52], [3.81, 6.11, 7.06], [4.18, 10.16, 4.11], [5.01, 6.41, 0.39], [4.2, 8.33, 1.47], [2.16, 3.21, 9.34], [2.31, 4.12, 7.14], [0.9, 4.5, 0.2], [9.92, 9.32, 4.66], [9.59, 3.0, 5.29], [6.76, 10.85, 3.8], [8.47, 3.76, 3.15], [1.57, 0.95, 9.45], [6.55, 4.15, 9.87], [6.11, 9.44, 6.05], [5.48, 2.03, 9.51], [1.32, 4.44, 2.55], [2.32, 8.12, 7.37], [9.08, 6.7, 7.83], [9.51, 5.67, 10.21], [3.73, 10.19, 6.52], [9.56, 8.27, 9.63], [5.42, 10.41, 1.82], [3.07, 0.89, 2.52], [9.04, 0.84, 0.43], [8.29, 9.19, 2.56], [3.3, 7.9, 10.17], [0.34, 4.7, 8.82], [4.34, 3.91, 8.48], [9.89, 5.17, 1.84], [6.23, 4.98, 7.46], [8.69, 3.57, 0.02], [3.53, 1.63, 7.62], [5.95, 8.48, 3.79], [8.29, 8.21, 6.2], [1.28, 3.29, 4.92], [1.4, 10.6, 7.22], [7.42, 4.33, 5.36], [10.42, 2.76, 1.39], [4.69, 8.51, 8.11], [6.4, 2.51, 7.31], [7.25, 5.29, 1.33], [1.12, 10.23, 3.21], [2.49, 5.73, 9.38], [2.47, 6.34, 1.32], [9.82, 10.86, 9.27], [0.08, 4.89, 6.53], [1.08, 1.88, 3.07], [2.05, 2.3, 0.72], [2.72, 1.19, 5.1], [10.73, 7.28, 5.89], [7.95, 9.42, 0.13], [1.64, 9.1, 5.28], [10.26, 9.34, 0.96], [10.61, 2.35, 9.97], [3.14, 10.61, 0.31]], "Ni": [[8.02, 1.57, 9.05], [0.4, 7.06, 8.49], [7.18, 2.16, 4.65], [2.82, 8.11, 3.4], [6.45, 7.35, 7.37], [6.04, 4.04, 3.39], [4.09, 8.01, 5.5], [6.63, 0.37, 10.65], [4.9, 6.14, 9.07], [3.49, 10.4, 8.89], [10.35, 9.26, 7.32]], "Zr": [[9.38, 0.89, 3.19], [1.12, 9.33, 9.62], [4.51, 3.62, 5.61], [4.71, 6.07, 2.97], [0.36, 2.2, 7.35], [3.99, 4.05, 0.43], [8.06, 6.65, 3.83], [7.2, 6.95, 9.81], [8.36, 0.38, 6.41], [6.87, 2.38, 1.54], [0.19, 7.47, 2.97], [8.69, 3.93, 8.0], [2.19, 5.96, 4.9]]}}, "density": {"method": "The volume that VASP's r²SCAN gave after the learned potential's quench.", "known_error": "Against 31 measured amorphous metals it was 3% high on average, and its root-mean-square error in a change was 9%.", "g_per_cm3": 7.48}}